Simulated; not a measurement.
{"formula": "BaSn2O3", "space_group": "C2/c", "property": "point defect", "of": {"defect": "Sb on Sn's site"}, "method": {"name": "HSE06 supercell at one k-point, with the atoms held where r²SCAN left them after a search in PBEsol, and corrected for its size", "program": "VASP 6.6.1, with our DFT code for the band gap and the permittivities, and pydefect 0.10.1 for the correction"}, "notes": ["Charges from +1 to −1 were calculated, in a supercell of 48 atoms whose images lie 10.2 Å apart. There, at one mean-value k-point, away from Γ, VASP relaxed twelve defect structures with PBEsol, and then, with r²SCAN, the best at each charge that the defect held. A relaxation stops, often at its first step in the second functional, once it is predicted to gain under 4 meV more in the first or 8 meV in the second, and that gain is counted. One that runs out of steps may have up to 50 meV left. The size correction (after Kumagai and Oba) uses a static permittivity of 11 to 32 by axis. Of two sites it is on the one that is lowest at a charge of +1, by 0.01 eV in PBEsol. Its other charges were started only there, and on another site its levels may differ.", "VASP then ran HSE06 on four of the defect's structures and on the perfect cell, with the atoms held. Those are the states that were stable in r²SCAN or might become so, and the hybrid hasn't tested any other charge. The valence-band top is the perfect cell's highest level, moved by r²SCAN's step from its k-point to the true top, and the gap of 1.7 eV is HSE06's by our DFT code. These values leave out spin–orbit coupling, which hardly changes the ground state's gap.", "No charge more positive than +1 was calculated, so this Sb was never pentavalent, and a level may be missing low in the gap. Only the nearest neighbours are listed, so longer bonds may be left out.", "The remaining notes are on the crystal's structure and ground state.", "The gap in r²SCAN is typically 20 to 30% too narrow, by our tests."], "caution": "Some of these results are doubtful; see the notes after them.", "values": {"host_band_gap_eV": 1.73, "stable_charges": [1, 0], "further_charges_may_be_stable": true, "transition_levels": [{"charges": "+1/0", "above_valence_band_eV": 1.33, "below_conduction_band_eV": 0.39}]}, "structure": {"cell": {"a": 5.69, "b": 10.822, "c": 8.15, "beta": 90.79}, "sites": [["Ba", "4e", 0, 0.0126, 0.25], ["Sn", "8f", 0.0063, 0.3238, 0.5065], ["O", "4e", 0, 0.6283, 0.25], ["O", "8f", 0.1341, 0.1419, 0.5191]], "relaxed_in": "r²SCAN", "starting_structure": "a calculated one from the Open Quantum Materials Database"}, "ground_state": {"method": "r²SCAN", "program": "our DFT code", "energy_above_hull_meV_per_atom": 83, "magnetic_order": "none"}, "notes_on_the_results": {"notes": ["A carrier is widely spread in the hybrid. In so small a cell its exchange with itself and the size correction then make its level too deep, so that isn't settled.", "A charge of −1 isn't counted, since its last carriers are probably the band's own, which only so small a cell holds near the defect.", "As the Fermi level rises through the gap, the defect's charge seems to go from +1 to 0, then −1. (+1/0) lies 1.33 eV above the valence-band top and 0.39 eV below the conduction-band bottom. (0/−1) isn't settled, and came out 1.57 eV above the valence-band top and 0.16 eV below the conduction-band bottom.", "Counting from the valence-band top, the study from r²SCAN's energies, in the same gap, has (+1/0) at 1.20 eV.", "At a charge of +1, it has 3 O at 1.96 to 1.99 Å, where Sn had 3 O at 2.05 to 2.10 Å. At a charge of 0, with one unpaired electron and 43% of the atoms' spin on one Sb and two Sn, it has 3 O at 1.98 to 2.03 Å, where Sn had 3 O at 2.05 to 2.10 Å. At a charge of −1, it has 3 O at 1.99 to 2.08 Å, where Sn had 3 O at 2.05 to 2.10 Å.", "At a charge of +1, HSE06 leaves a force of 0.8 eV/Å, net of any in the perfect cell, on an atom, so that state might gain up to some tenths of an eV by relaxing. At a charge of −1 a carrier has a wide orbital, which in so small a cell gains up to 0.13 eV too much by exchange with itself, so it may be bound that much less.", "The remaining notes are on the crystal's structure and ground state.", "The crystal's relaxation began in space group P-1 with 12 atoms in the primitive cell, and ended within 0.03 Å of the higher symmetry of space group C2/c."], "on_the_method": {"known_error": "Twenty donors' levels were 0.13 eV from measured ones on average, but the eight deeper than 0.1 eV were 0.3 off and the worst 1.2."}}, "run_times": {"this_property": ["Our DFT code, r²SCAN single point (12 atoms, 48 k-points): 12 s on 4 vCPUs (AMD EPYC).", "Our DFT code, r²SCAN single point (12 atoms, 168 k-points): 12 s on 16 vCPUs (AMD EPYC).", "Our DFT code, HSE06 single point with band energies (12 atoms, 75 k-points, bands at 6 k-points): 6.8 min on 16 vCPUs (AMD EPYC).", "Our DFT code, r²SCAN single point with band energies (12 atoms, 80 k-points, bands at 4 k-points): 19 s on 4 vCPUs (AMD EPYC).", "Our DFT code, r²SCAN DFPT Γ-point phonons, permittivity and Born charges with their ground state (12 atoms, 75 k-points, further k-points of its own for the field's response): 69 s on 16 vCPUs (AMD EPYC).", "Our DFT code, r²SCAN DFPT Γ-point phonons with their ground state (12 atoms, 252 k-points): 1.8 min on 16 vCPUs (AMD EPYC).", "pydefect, finite-size charge corrections, 16 runs: 2 to 4 s each on 4 vCPUs (AMD EPYC), summing to 36 s.", "Its runs, timed or not, include those on the perfect crystal, and the semilocal search for the defect's structures."]}}